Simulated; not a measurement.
{"formula": "CrHfNbO6", "space_group": "P4_2nm", "property": "orbital make-up of the electronic states", "method": {"name": "r²SCAN+U (U = 1 eV on Cr), with Löwdin's projections of the states", "program": "our DFT code", "known_error": "In our tests on eleven compounds of Cr to Ni, VASP's U, which acts on other orbitals than our DFT code's, gave the d states 1 to 9 points more of the valence edge, in one made the lowest empty state another band's, and moved the d states' centre up by up to 0.4 eV and the anion's p down by up to 0.6 in the five where those were compared, while another choice of orbitals often changes a share by 10 to 60% of itself."}, "notes": ["Our DFT code projects the states on free atoms' orbitals, made orthogonal by Löwdin's method, and our own script averages over energy, so counts and shares are approximate.", "A shell's centre is the mean energy of the middle 80% of its filled states, over all its element's atoms, and its marks are the means around their 10% and 90% points. Its count includes its share of the bonds, so a formally empty shell has one too.", "What a shell has below the lowest energy that is counted, as in the 2s bands of N, O and F, is left out, so its count can be short.", "Energies are from the valence-band top, and states are counted down to −12 eV. A shell may have gaps between its marks, so its centre is a mean and needn't be a level. Weight in a distant band can pull a mark far out, and the centre too.", "The U lowers the filled states of the shell that it acts on and raises the empty ones, so these figures depend on its size.", "The shares of the highest filled and the lowest empty state are means over any states that are degenerate with them. Those within 0.3 eV can differ, since a flatter band nearby can outweigh that state.", "The rest of the states lies in shells that aren't named, such as most elements' outer s, or in no orbital, as between the atoms. Most metals' empty p shells aren't projected on, so their neighbours' counts and shares take in part of that weight.", "These states are calculated without spin–orbit coupling, which would split Hf 5d.", "The remaining notes are on the crystal's structure and ground state.", "In our tests on oxides, the gap in r²SCAN with a U missed measured ones by 0.5 eV on average, and was about as often too wide as too narrow.", "r²SCAN+U can choose the wrong magnetic order, or give one to a crystal that really has none."], "values": {"filled_shells": {"Cr 3d": {"electrons_per_atom": 4.0, "centre_eV": -2.07, "lower_mark_eV": -4.9, "upper_mark_eV": -0.2}, "Hf 5d": {"electrons_per_atom": 1.6, "centre_eV": -4.03, "lower_mark_eV": -5.6, "upper_mark_eV": -1.9}, "Nb 4d": {"electrons_per_atom": 2.5, "centre_eV": -4.5, "lower_mark_eV": -5.7, "upper_mark_eV": -2.2}, "O 2p": {"electrons_per_atom": 4.9, "centre_eV": -3.12, "lower_mark_eV": -5.3, "upper_mark_eV": -1.2}}, "shares_within_0.3_eV_of_the_valence_band_top_percent": {"Cr 3d": 53, "O 2p": 41, "Nb 4d": 2, "Hf 5d": 2, "the rest": 2}, "shares_within_0.3_eV_of_the_conduction_band_bottom_percent": {"Nb 4d": 49, "Cr 3d": 28, "O 2p": 11, "Hf 5d": 6, "the rest": 6}, "shares_of_the_highest_filled_state_percent": {"Cr 3d": 50, "O 2p": 45, "Nb 4d": 1, "Hf 5d": 1, "the rest": 2}, "shares_of_the_lowest_empty_state_percent": {"Nb 4d": 49, "Cr 3d": 33, "Hf 5d": 8, "O 2p": 6, "the rest": 5}}, "structure": {"cell": {"a": 4.714, "c": 9.263}, "sites": [["Cr", "2a", 0, 0, 0], ["Hf", "2a", 0, 0, 0.3306], ["Nb", "2a", 0, 0, 0.6657], ["O", "4c", 0.1889, 0.1889, 0.8331], ["O", "4c", 0.1985, 0.1985, 0.5079], ["O", "4c", 0.1997, 0.1997, 0.1618]], "relaxed_in": "r²SCAN+U (U = 1 eV on Cr)", "starting_structure": "a calculated one from the Alexandria database"}, "ground_state": {"method": "r²SCAN+U", "program": "our DFT code", "energy_above_hull_meV_per_atom": 31, "magnetic_order": "antiferromagnetic"}, "run_times": {"this_property": ["Our DFT code, r²SCAN+U single point with density of states (36 atoms, 54 k-points, 432-point k-mesh for the density of states, spin-polarised): 4.5 min on 16 vCPUs (AMD EPYC)."]}}